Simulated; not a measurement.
{"material": "amorphous SiO₂/largely crystalline HfO₂ with an oxide layer of 75% Mg and 25% Li", "family": "dipole layers between amorphous silica and largely crystalline hafnia", "design": {"dopant": "Mg", "codopant": "Li", "share": 25}, "added_cations_1e14_per_cm2": {"Li": 1.81, "Mg": 5.44}, "method": "Learned potentials made this structure. NEP89 quenched the two films, and PET-MAD relaxed them, and then, with every mass set to 25 u, melted the middle of the stack at 5000 K, held it at 3200 K for 4.5 ps, cooled it to 1400 K in 9 ps and then to 100 K, and relaxed it. r²SCAN at 500 eV (PAW, Γ point, dipole correction) then relaxed it for up to 12 steps, towards 0.12 eV/Å. Atoms tagged 0 stayed where the potentials put them, and those tagged 2 moved as one body. The undoped stacks' and crystalline oxides' values were calculated beforehand in the DFT code, with the same PAW files. A threshold shift is the vacuum step of a blank, which is the same stack with a layer of HfO₂, less this stack's.", "check_against_measurements": "This method missed its check: for six elements, differences between mean shifts were 0.32 V off, where 0.25 was allowed and predicting no change gives 0.44. That supports a large change's direction, and not its size. The other quantities are unchecked. No measured shift was compared for Li.", "limits": "There is no silicon channel, gate metal or fixed charge, and the layer was put at the interface by hand. The potentials have no explicit long-range electrostatics. PET-MAD's energies favour large dipoles more than r²SCAN's do, so it probably exaggerates differences between layers. The slab's free faces can set its gap. The melt's height is fixed by an assumed volume for each oxide, which the added thickness mostly repeats.", "note": "This is one small glass. Its step scatters from glass to glass by 0.6 to 1.2 V, depending on the layer, so only the mean of many is a prediction. A state's shares are as the DFT code divides it among the atoms, and another division would give other shares.", "zero_of_the_shifts": "The blank only adds HfO₂ to HfO₂, which should shift nothing, yet its vacuum step lies 0.26 ± 0.05 V from that of the stack with no layer, for an unknown cause. So the zero of these shifts is unsure by about that much, and those from the blank were mostly more negative than the measured ones.", "threshold_shift_of_all_cells_V": {"mean": -0.521, "standard_error": 0.086, "cells": 126, "mean_from_the_stack_with_no_layer": -0.262}, "r2SCAN": {"vacuum_step_hafnia_less_silica_eV": -1.253, "slab_gap_eV": 3.547, "highest_filled_state_shares": {"Si": 0.04, "O": 0.94, "Hf": 0.0, "Mg": 0.01, "Li": 0.0}, "lowest_empty_state_shares": {"Si": 0.0, "O": 0.42, "Hf": 0.55, "Mg": 0.02, "Li": 0.0}, "threshold_shift_V": -0.768, "largest_force_left_eV_per_angstrom": 0.098, "dopants": {"Li": {"effective_coordination_number": 3.94, "oxygen_bond_angstrom": 2.029, "share_of_its_oxygens_on_Si": 0.5, "share_of_its_oxygens_on_Hf": 0.75}, "Mg": {"effective_coordination_number": 3.94, "oxygen_bond_angstrom": 2.01, "share_of_its_oxygens_on_Si": 0.55, "share_of_its_oxygens_on_Hf": 0.68}}, "Si_O_Si_bridges": 39, "oxygens_on_one_Si": 18, "O_O_bonds": 0}, "structure_from_the_learned_potentials": {"cell_angstrom": [10.5, 10.5, 28.0], "elements": "Si O O Si O O Si O O O O O O O O O O O Si Si O Si O O O O Si Si O O Si O O Si Si O Si O Si Si O O O O Si Si O O O O O O O Si Si O O O Si Si Si O O Si O O O Si O O O Si O Hf Hf O Hf O O O Hf O O Hf O O O O O O Hf Hf Hf O O O O Hf O Hf Hf O O Hf Hf O O Hf O Hf Hf O Hf O Hf O Hf O O O O O Hf O O Hf O O O Hf O O O O O O O O O O O Hf O Hf Mg O Mg Mg Mg O O O O Mg Mg O Li Li O", "tags": "110110010111001001101111011001000100010100000111100100100011011010001010111222122112212221121211222211121221122221121111221122121121211221221112111111111111111", "positions_angstrom": [[5.699, 9.964, 10.929], [3.189, 6.696, 9.927], [6.627, 9.704, 5.513], [5.978, 1.457, 16.161], [6.84, 3.841, 12.692], [6.718, 4.893, 7.707], [4.509, 2.993, 8.42], [5.821, 3.008, 9.4], [7.6, 8.615, 7.805], [6.122, 0.527, 14.812], [1.792, 6.105, 14.571], [6.71, 8.822, 10.344], [5.556, 5.339, 5.37], [1.045, 4.351, 6.03], [4.309, 9.924, 10.042], [8.348, 3.036, 8.37], [1.243, 9.675, 5.644], [7.559, 4.554, 10.325], [1.942, 7.279, 10.808], [0.204, 8.68, 6.42], [5.169, 9.739, 12.523], [6.379, 9.783, 13.755], [10.104, 0.401, 12.407], [1.327, 8.694, 10.36], [4.457, 6.346, 7.489], [2.705, 0.461, 14.289], [3.024, 6.735, 13.739], [7.862, 9.688, 6.59], [9.864, 2.401, 6.333], [3.038, 9.152, 17.091], [4.021, 10.445, 8.529], [7.293, 3.114, 5.922], [2.915, 6.08, 5.396], [8.144, 4.134, 11.787], [3.371, 5.82, 8.552], [4.822, 3.277, 6.84], [7.117, 3.914, 8.95], [9.039, 2.756, 11.648], [1.555, 5.878, 6.286], [9.63, 6.638, 11.188], [3.652, 4.265, 8.969], [3.831, 10.454, 5.409], [1.917, 5.953, 7.867], [3.85, 1.557, 8.619], [6.113, 4.17, 6.368], [10.173, 1.99, 12.606], [8.69, 7.065, 9.895], [9.75, 0.502, 18.956], [6.424, 0.878, 10.949], [1.891, 1.73, 6.262], [5.171, 9.845, 7.548], [1.126, 2.529, 12.132], [8.015, 0.734, 7.078], [0.844, 2.901, 6.766], [0.002, 2.491, 15.466], [9.223, 9.119, 5.912], [2.683, 10.059, 7.694], [0.941, 3.118, 8.38], [0.314, 9.657, 9.48], [8.027, 8.5, 9.41], [2.395, 0.167, 6.207], [3.584, 7.971, 14.653], [7.788, 10.105, 13.058], [8.362, 2.306, 6.899], [0.771, 0.622, 9.676], [4.749, 7.971, 5.49], [0.517, 7.113, 6.028], [4.431, 6.442, 5.875], [9.164, 9.598, 9.866], [0.293, 8.938, 8.027], [9.056, 5.418, 12.11], [5.069, 9.499, 5.949], [0.916, 9.014, 14.409], [3.69, 2.013, 18.305], [4.119, 7.542, 16.758], [3.681, 9.099, 20.811], [4.799, 7.35, 21.1], [6.164, 0.347, 22.572], [2.129, 3.256, 17.754], [3.68, 5.604, 20.812], [4.796, 0.349, 21.097], [7.831, 5.952, 17.026], [6.435, 8.276, 14.252], [7.462, 9.093, 22.201], [3.681, 2.101, 20.81], [9.834, 7.123, 18.99], [8.932, 5.596, 20.812], [6.208, 2.093, 20.614], [8.606, 0.343, 22.622], [4.353, 2.832, 12.944], [9.608, 9.233, 13.5], [2.214, 9.097, 22.204], [9.413, 5.274, 18.075], [3.357, 3.851, 22.624], [4.19, 5.731, 13.274], [4.905, 3.668, 18.699], [8.606, 3.842, 22.621], [4.796, 3.852, 21.098], [8.611, 7.345, 22.628], [7.459, 2.092, 22.198], [1.81, 10.114, 15.887], [3.804, 4.077, 15.49], [1.35, 3.204, 14.949], [2.211, 2.099, 22.2], [5.122, 4.211, 14.114], [0.915, 3.85, 22.574], [8.933, 9.093, 20.811], [9.751, 9.011, 18.396], [4.954, 7.738, 18.759], [10.05, 7.345, 21.103], [10.046, 3.844, 21.098], [0.962, 9.088, 20.62], [7.462, 5.594, 22.201], [0.419, 8.847, 16.921], [6.058, 9.393, 18.444], [3.363, 7.352, 22.63], [0.513, 2.062, 18.28], [0.236, 5.7, 16.681], [10.217, 3.734, 19.098], [9.846, 3.171, 16.762], [6.21, 9.091, 20.616], [6.169, 7.345, 22.574], [2.052, 4.729, 16.281], [2.081, 0.774, 18.39], [6.165, 3.848, 22.572], [2.211, 5.6, 22.204], [0.435, 1.09, 16.24], [0.958, 2.093, 20.616], [9.001, 7.992, 15.044], [7.252, 7.623, 15.981], [6.209, 5.595, 20.616], [3.005, 6.076, 17.323], [0.959, 5.593, 20.618], [7.697, 3.915, 18.396], [6.844, 0.985, 17.474], [3.357, 0.351, 22.622], [8.931, 2.092, 20.808], [6.304, 3.103, 15.834], [0.92, 7.344, 22.579], [0.916, 0.349, 22.573], [4.736, 0.314, 19.043], [6.176, 4.543, 17.34], [5.735, 8.874, 16.582], [10.047, 0.344, 21.098], [5.717, 2.528, 11.598], [7.92, 8.756, 17.746], [2.565, 2.308, 13.622], [7.559, 2.106, 19.016], [1.029, 2.407, 10.065], [5.633, 6.14, 16.026], [4.405, 1.481, 16.572], [2.555, 7.578, 12.337], [9.621, 2.27, 14.131], [3.219, 9.4, 13.269], [0.357, 7.322, 15.548], [9.705, 7.9, 12.16], [2.771, 9.563, 18.96], [8.346, 0.391, 11.28], [0.68, 6.235, 10.815]]}, "structure_after_r2SCAN": {"cell_angstrom": [10.5, 10.5, 28.0], "elements": "Si O O Si O O Si O O O O O O O O O O O Si Si O Si O O O O Si Si O O Si O O Si Si O Si O Si Si O O O O Si Si O O O O O O O Si Si O O O Si Si Si O O Si O O O Si O O O Si O Hf Hf O Hf O O O Hf O O Hf O O O O O O Hf Hf Hf O O O O Hf O Hf Hf O O Hf Hf O O Hf O Hf Hf O Hf O Hf O Hf O O O O O Hf O O Hf O O O Hf O O O O O O O O O O O Hf O Hf Mg O Mg Mg Mg O O O O Mg Mg O Li Li O", "tags": "110110010111001001101111011001000100010100000111100100100011011010001010111222122112212221121211222211121221122221121111221122121121211221221112111111111111111", "positions_angstrom": [[5.712, 9.872, 10.849], [3.227, 6.734, 9.886], [6.627, 9.704, 5.513], [5.959, 1.322, 15.994], [6.951, 3.74, 12.658], [6.718, 4.893, 7.707], [4.509, 2.993, 8.42], [5.832, 2.99, 9.382], [7.6, 8.615, 7.805], [6.134, 0.378, 14.675], [1.888, 6.012, 14.443], [6.687, 8.685, 10.299], [5.556, 5.339, 5.37], [1.045, 4.351, 6.03], [4.294, 9.876, 10.014], [8.348, 3.036, 8.37], [1.243, 9.675, 5.644], [7.541, 4.567, 10.316], [1.936, 7.277, 10.716], [0.204, 8.68, 6.42], [5.194, 9.672, 12.425], [6.422, 9.665, 13.598], [10.167, 0.35, 12.305], [1.337, 8.713, 10.328], [4.457, 6.346, 7.489], [2.732, 0.433, 14.275], [3.089, 6.63, 13.545], [7.862, 9.688, 6.59], [9.864, 2.401, 6.333], [2.999, 8.823, 16.888], [4.021, 10.445, 8.529], [7.293, 3.114, 5.922], [2.915, 6.08, 5.396], [8.214, 4.07, 11.715], [3.371, 5.82, 8.552], [4.822, 3.277, 6.84], [7.117, 3.914, 8.95], [9.096, 2.7, 11.445], [1.555, 5.878, 6.286], [9.671, 6.574, 11.09], [3.652, 4.265, 8.969], [3.831, 10.454, 5.409], [1.917, 5.953, 7.867], [3.85, 1.557, 8.619], [6.113, 4.17, 6.368], [10.208, 1.948, 12.451], [8.712, 7.002, 9.818], [9.734, 0.318, 18.703], [6.485, 0.762, 10.792], [1.891, 1.73, 6.262], [5.171, 9.845, 7.548], [1.168, 2.503, 12.058], [8.015, 0.734, 7.078], [0.844, 2.901, 6.766], [-0.134, 2.404, 15.25], [9.223, 9.119, 5.912], [2.683, 10.059, 7.694], [0.941, 3.118, 8.38], [0.293, 9.659, 9.471], [8.028, 8.441, 9.39], [2.395, 0.167, 6.207], [3.701, 7.838, 14.448], [7.849, 10.027, 12.952], [8.362, 2.306, 6.899], [0.731, 0.63, 9.643], [4.749, 7.971, 5.49], [0.517, 7.113, 6.028], [4.431, 6.442, 5.875], [9.149, 9.55, 9.857], [0.293, 8.938, 8.027], [9.159, 5.336, 12.026], [5.069, 9.499, 5.949], [1.028, 8.967, 14.255], [3.651, 1.825, 18.12], [4.162, 7.32, 16.488], [3.679, 8.887, 20.541], [4.796, 7.139, 20.83], [6.162, 0.136, 22.302], [2.096, 3.05, 17.537], [3.678, 5.392, 20.541], [4.794, 0.138, 20.827], [7.798, 5.811, 16.871], [6.516, 8.129, 14.013], [7.46, 8.881, 21.93], [3.679, 1.89, 20.539], [9.834, 6.936, 18.733], [8.93, 5.385, 20.542], [6.206, 1.882, 20.344], [8.604, 0.132, 22.352], [4.453, 2.738, 12.757], [9.696, 9.18, 13.387], [2.211, 8.886, 21.934], [9.409, 5.084, 17.83], [3.355, 3.639, 22.354], [4.199, 5.608, 13.015], [4.873, 3.435, 18.502], [8.604, 3.63, 22.351], [4.794, 3.64, 20.827], [8.609, 7.133, 22.358], [7.456, 1.881, 21.928], [1.842, 10.085, 15.858], [3.659, 3.756, 15.064], [1.224, 3.111, 14.793], [2.209, 1.888, 21.93], [5.176, 4.163, 13.949], [0.913, 3.638, 22.303], [8.931, 8.881, 20.541], [9.736, 8.826, 18.167], [5.005, 7.504, 18.495], [10.048, 7.133, 20.833], [10.044, 3.633, 20.828], [0.96, 8.876, 20.35], [7.459, 5.382, 21.93], [0.42, 8.742, 16.717], [6.068, 9.192, 18.187], [3.36, 7.14, 22.36], [0.443, 1.885, 17.981], [0.308, 5.564, 16.507], [10.199, 3.537, 18.843], [9.706, 3.066, 16.554], [6.207, 8.879, 20.346], [6.167, 7.133, 22.304], [2.08, 4.551, 16.074], [2.021, 0.525, 17.94], [6.163, 3.636, 22.302], [2.208, 5.388, 21.933], [0.275, 0.973, 15.981], [0.956, 1.882, 20.346], [9.079, 7.86, 14.871], [7.306, 7.429, 15.709], [6.207, 5.383, 20.345], [3.343, 5.66, 17.077], [0.957, 5.382, 20.348], [7.651, 3.749, 18.205], [6.822, 0.786, 17.287], [3.355, 0.139, 22.352], [8.928, 1.88, 20.538], [6.255, 2.962, 15.72], [0.917, 7.132, 22.309], [0.913, 0.138, 22.303], [4.67, 0.071, 18.776], [6.141, 4.43, 17.203], [5.749, 8.626, 16.334], [10.045, 0.132, 20.828], [5.827, 2.408, 11.502], [7.926, 8.589, 17.482], [2.705, 2.334, 13.636], [7.56, 1.924, 18.776], [1.116, 2.391, 10.047], [5.701, 5.832, 15.592], [4.388, 1.314, 16.406], [2.522, 7.52, 12.242], [9.502, 2.252, 13.908], [3.067, 9.338, 13.227], [0.445, 7.217, 15.359], [9.765, 7.834, 12.061], [2.794, 9.328, 18.707], [8.373, 0.35, 11.2], [0.708, 6.204, 10.659]]}, "run_times": ["melt and quench of 2 cells with the learned potential PET-MAD, 64 runs (159 atoms): 2,486 to 4,878 s each on 4 vCPUs (AMD EPYC, Intel Xeon).", "r²SCAN relaxation, 127 runs (159 atoms): 87 to 1,360 s each on 16 vCPUs (AMD EPYC, Intel Xeon).", "HSE06 single point, 4 runs (159 atoms): 569 to 758 s each on 16 vCPUs (Intel Xeon)."]}